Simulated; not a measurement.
{"formula": "Sc2ZrFe9", "space_group": "R-3m", "property": "orbital make-up of the electronic states", "method": {"name": "r²SCAN, with Löwdin's projections of the states", "program": "our DFT code", "known_error": "In our tests on 61 crystals, our DFT code and VASP agreed within 0.05 eV on a centre and 1 point on a share nine times in ten, but another choice of orbitals often changes a share by 10 to 60% of itself, and typically moves a centre by 0.1 eV, or by 0.3 for an early metal's d and 0.7 for a metal's p."}, "notes": ["Our DFT code projects the states on free atoms' orbitals, made orthogonal by Löwdin's method, and our own script averages over energy, so counts and shares are approximate.", "A shell's centre is the mean energy of the middle 80% of its filled states, over all its element's atoms, and its marks are the means around their 10% and 90% points. Its count includes its share of the bonds, so a formally empty shell has one too.", "Energies are from the Fermi level, and states are counted down to −12 eV, or −17 for Sc 3d and Zr 4d. A shell may have gaps between its marks, so its centre is a mean and needn't be a level. Weight in a distant band can pull a mark far out, and the centre too.", "Densities of states are of both spins, and are converged to about 5%, except beside narrow peaks and in dips. Those at the Fermi level are averaged over about 0.1 eV, so beside a steep edge they take in its tail.", "The rest of the states lies in shells that aren't named, such as most elements' outer s, or in no orbital, as between the atoms. Most metals' empty p shells aren't projected on, so their neighbours' counts and shares take in part of that weight.", "The d shell of Sc is wide enough to take in part of the neighbours' states, so its weight in the filled states and at the Fermi level can be too high.", "The remaining notes are on the crystal's structure and ground state.", "r²SCAN puts the magnetic metals Cr, Fe and Co too low in energy beside many of their compounds, so one that has been made can seem unstable, most of all where that element is among its competing phases.", "r²SCAN can give a metal moments that are too large, or that the real one lacks, and can choose the wrong order."], "values": {"filled_shells": {"Sc 3d": {"electrons_per_atom": 2.0, "centre_eV": -1.56, "lower_mark_eV": -3.8, "upper_mark_eV": -0.4}, "Zr 4d": {"electrons_per_atom": 3.1, "centre_eV": -2.26, "lower_mark_eV": -4.5, "upper_mark_eV": -0.6}, "Fe 3d": {"electrons_per_atom": 6.8, "centre_eV": -2.27, "lower_mark_eV": -4.1, "upper_mark_eV": -0.7}}, "states_at_the_fermi_level_per_eV_per_atom": 0.54, "mean_states_per_eV_per_atom_in_ranges_from_the_fermi_level": {"−1.5 to 0 eV": 1.36, "−0.3 to 0 eV": 0.59, "0 to 0.3 eV": 0.46, "0 to 1.5 eV": 0.68}, "shares_at_the_fermi_level_percent": {"Fe 3d": 62, "Sc 3d": 11, "Zr 4d": 6, "the rest": 22}, "states_at_the_fermi_level_per_eV_per_atom_of_its_element": {"Sc 3d": 0.34, "Zr 4d": 0.38, "Fe 3d": 0.45}}, "structure": {"cell": {"a": 4.96, "c": 23.985}, "sites": [["Sc", "6c", 0, 0, 0.1433], ["Zr", "3a", 0, 0, 0], ["Fe", "3b", 0, 0, 0.5], ["Fe", "6c", 0, 0, 0.3329], ["Fe", "18h", 0.1663, 0.8337, 0.2504]], "relaxed_in": "r²SCAN", "starting_structure": "a calculated one from the Alexandria database"}, "ground_state": {"method": "r²SCAN", "program": "our DFT code", "energy_above_hull_meV_per_atom": 46, "magnetic_order": "ferrimagnetic"}, "notes_on_the_results": {"notes": ["Within 1.5 eV of the Fermi level the density of states, per eV and atom and averaged over about 0.1 eV, is highest (1.87) at −0.75 eV. Within 1.5 eV of the Fermi level it is lowest (0.40) at +0.35 eV."]}, "run_times": {"this_property": ["Our DFT code, r²SCAN single point with density of states (12 atoms, 9×9×9 k-mesh, 16×16×16 k-mesh for the density of states, spin-polarised): 93 s on 16 vCPUs (AMD EPYC)."]}}